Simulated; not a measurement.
{"formula": "CsAg5Te3", "space_group": "P4_2/mnm", "property": "relaxed structure and ground state", "method": {"name": "vdW-DF2", "program": "VASP 6.6.1", "in_general": "The crystal is relaxed with density functional theory in VASP, a plane-wave PAW code, using vdW-DF2, a nonlocal van der Waals functional, with spin. DFT starts from a learned potential's guess (PET-MAD or PET-OMat) where that lies near the starting structure, and from the starting structure too where the guess goes far. A few collinear magnetic orders are tried wherever a moment survives, and the relaxation keeps the starting symmetry unless such an order lowers it. All this is at 0 K, for perfectly ordered crystals, without zero-point energy, spin–orbit coupling or a Hubbard U. VASP gives the energies, forces and stresses, and our own optimiser moves the atoms and the cell, with the stress corrected for the finite cutoff.", "caveats": ["Spin–orbit coupling, which is left out, may narrow or close this gap. In our tests on 257 tellurides, pooled over methods from PBE and r²SCAN to hybrids and G₀W₀, it took 0.2 eV off the gap in the median, and up to 0.6."]}, "values": {"volume_Å3_per_atom": 32.08, "density_g_per_cm3": 6.07, "formation_energy_eV_per_atom": -0.309, "band_gap_eV": 0.06, "least_direct_gap_eV": 0.06, "magnetic_order": "none"}, "structure": {"cell": {"a": 15.397, "c": 4.872}, "sites": [["Cs", "4f", 0.1157, 0.1157, 0], ["Ag", "4g", 0.1718, 0.8282, 0], ["Ag", "8i", 0.0184, 0.3899, 0], ["Ag", "8i", 0.2163, 0.4251, 0], ["Te", "4f", 0.4022, 0.4022, 0], ["Te", "8i", 0.1718, 0.6192, 0]], "relaxed_in": "vdW-DF2", "starting_structure": "a measured one from the Crystallography Open Database", "before_relaxation": {"space_group": "P4_2/mnm", "cell": {"a": 14.672, "c": 4.601}, "sites": [["Cs", "4f", 0.1133, 0.1133, 0], ["Ag", "4g", 0.1762, 0.8238, 0], ["Ag", "8i", 0.0177, 0.3955, 0], ["Ag", "8i", 0.2142, 0.4184, 0], ["Te", "4f", 0.4003, 0.4003, 0], ["Te", "8i", 0.1721, 0.6154, 0]]}}, "measured": ["Measured at an unlisted temperature: a = 14.672 Å and c = 4.601 Å (Li et al., Journal of Alloys and Compounds, 1995; COD 1509919). The relaxed volume is 16.6% larger. In the measured cell, the relaxed fractional coordinates put every atom within 0.11 Å of its measured place."], "notes_on_the_results": {"notes": ["Relaxed CsAg₅Te₃: space group P4_2/mnm, 36 atoms in the primitive cell, 32.08 Å³ per atom, 6.07 g/cm³", "Neighbours: Cs has 8 Te (4 at 4.08 and 4 at 4.10 Å) [CsTe₈ cube]. Ag1 has 4 Te (2 at 2.92 and 2 at 3.22 Å) and 4 Ag at 3.34 Å [AgTe₄ tetrahedron, uneven bonds, angles 90 to 113°]. Ag2 has 3 Te (1 at 2.93 and 2 at 3.04 Å) and 8 Ag (1 at 3.09, 2 at 3.27 and 5 at 3.44 Å). Ag3 has 4 Te (1 at 2.88, 1 at 3.07 and 2 at 3.22 Å) and 5 Ag (1 at 3.09, 2 at 3.27 and 2 at 3.34 Å) [AgTe₄ tetrahedron, uneven bonds, angles 98 to 114°]. Te1 has 4 Ag (2 at 2.88 and 2 at 2.92 Å) and 4 Cs at 4.10 Å [TeAg₄Cs₄ square antiprism]. Te2 has 7 Ag at 2.93 to 3.22 Å and 2 Cs at 4.08 Å.", "Formation energy: −0.309 eV per atom, from bcc Cs (space group Im-3m), fcc Ag (space group Fm-3m) and trigonal Te (space group P3_121).", "Magnetism: no moments. No lower state came from starting with parallel spins.", "Band gap (vdW-DF2): 0.06 eV, direct, at Γ. Spin–orbit coupling, which is left out, may narrow or close this gap. In our tests on 257 tellurides, pooled over methods from PBE and r²SCAN to hybrids and G₀W₀, it took 0.2 eV off the gap in the median, and up to 0.6."]}, "run_times": {"this_calculation": ["The learned potential PET-MAD, first guess at the structure, which DFT may not use (36 atoms): 12 s on 4 vCPUs (AMD EPYC).", "VASP, vdW-DF2 single point, 4 runs (36 atoms): from 5.9 min (4 k-points, spin-polarised, light settings) to 24 min (40 k-points) on 32 vCPUs, summing to 52 min.", "The learned potential PET-OMat, finite-difference Hessian to precondition DFT's relaxation (36 atoms): 11 s on 4 vCPUs (Intel Xeon).", "VASP, vdW-DF2 relaxation (36 atoms, 20 k-points, 6 steps): 55 min on 32 vCPUs (AMD EPYC).", "VASP, vdW-DF2 single point with band energies (36 atoms, 40 k-points, bands at 42 k-points): 49 min on 32 vCPUs (Intel Xeon).", "Together these used 83 vCPU-hours."]}}